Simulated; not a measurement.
{"formula": "RbVP2S7", "space_group": "C2", "property": "Bader charges", "method": {"name": "r²SCAN+rVV10, with Bader's analysis of the density", "program": "our DFT code", "known_error": "In our tests on over 100 crystals, our DFT code's and VASP's mean charges of an element differed by 0.01 e in the median, and by about 0.3 e at most, in perchlorates, where our DFT code's match a calculation with all the electrons."}, "notes": ["Sites are numbered by element in the order of the structure's list, and are given only where an element's atoms differ by 0.05 e or more.", "A Bader charge is not an oxidation state: in a salt it's usually smaller, and in an alloy it also counts how the atoms share the space.", "Our own script averages the atoms' charges, and gives any maximum of the density on a bond between two like atoms of a non-metal or metalloid to those atoms.", "The remaining notes are on the crystal's structure and ground state.", "Without a U, the gap in r²SCAN+rVV10 of a compound with moments on an open d shell can be several times too narrow.", "r²SCAN+rVV10 can choose the wrong magnetic order, or give one to a crystal that really has none."], "values": {"mean_charges_e": {"Rb": 0.86, "V": 1.55, "P": 1.6, "S": -0.8}, "charges_of_unlike_sites_e": {"S1": -0.63, "S2": -0.85, "S3": -0.84, "S4": -0.8}, "mean_basin_volumes_Å3": {"Rb": 28.3, "V": 9.9, "P": 10.2, "S": 28.9}}, "structure": {"cell": {"a": 8.589, "b": 9.572, "c": 6.431, "beta": 97.83}, "sites": [["Rb", "2a", 0, 0, 0], ["V", "2b", 0, 0.3837, 0.5], ["P", "4c", 0.198, 0.7398, 0.5851], ["S", "2b", 0, 0.875, 0.5], ["S", "4c", 0.1322, 0.5672, 0.7286], ["S", "4c", 0.1602, 0.3589, 0.2116], ["S", "4c", 0.1915, 0.221, 0.6732]], "relaxed_in": "r²SCAN+rVV10", "starting_structure": "a calculated one from the Materials Project"}, "ground_state": {"method": "r²SCAN+rVV10", "program": "our DFT code", "energy_above_hull_meV_per_atom": 0, "magnetic_order": "antiferromagnetic"}, "run_times": {"this_property": ["Our DFT code, r²SCAN+rVV10 single point with Bader charges (22 atoms, 80 k-points, spin-polarised): 48 s on 16 vCPUs (AMD EPYC)."]}}